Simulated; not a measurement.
{"formula": "CaFe3Si4O12", "space_group": "C2", "property": "infrared spectrum", "method": {"name": "r²SCAN+U (U = 2.5 eV on Fe), from the harmonic vibrations at Γ and the Born charges, with those charges from Berry phases, and with the electronic permittivity in HSE06", "program": "dft", "known_error": "In our tests of r²SCAN on 200 measured infrared and Raman lines of 41 crystals, half of the frequencies were within 1.6% and nine in ten within 7%, soft ones worst, but no intensity was compared with a measurement; none of those tests was on a magnet."}, "notes": ["In our tests HSE06's electronic permittivity was 5% below the measured one in MnO, and 7 to 25% below PBEsol+U's in four oxides.", "By symmetry, the optical modes are 27A + 30B, seen in both Raman and infrared spectra.", "Only a few kinds of bond are examined in naming a mode's motion, so it may also stretch others.", "The lines are at their harmonic, transverse frequencies, and a negative one is imaginary. Stability away from Γ wasn't calculated. Intensities are areas, averaged over directions and for a mole of the formula as it's written. A relative one has the largest as 100. Brackets give the direction of the field that is absorbed. Only the main shares of the kinetic energy are given.", "The remaining notes are on the crystal's structure and ground state.", "In our tests on oxides, the gap in r²SCAN with a U missed measured ones by 0.5 eV on average, and was about as often too wide as too narrow.", "r²SCAN+U can choose the wrong magnetic order, or give one to a crystal that really has none."], "caution": "Some of these results are doubtful; see the notes after them.", "values": {"infrared_active_lines": 57, "strongest_line_cm-1": null, "as_calculated_for_the_unstable_structure": {"strongest_line_cm-1": 901, "its_intensity_km_per_mol": 1721, "total_intensity_km_per_mol": 14296, "highest_polar_longitudinal_frequency_cm-1": 1110, "lines": [{"frequency_cm-1": -80, "symmetry": "B (⊥ b)", "relative_intensity": 11, "raman_active": true, "kinetic_energy": "O 55%, Fe 25%"}, {"frequency_cm-1": 120, "symmetry": "A (∥ b)", "relative_intensity": 0, "raman_active": true, "kinetic_energy": "O 71%, Si 27%"}, {"frequency_cm-1": 126, "symmetry": "B (⊥ b)", "relative_intensity": 0, "raman_active": true, "kinetic_energy": "Fe 35%, Ca 31%, O 25%"}, {"frequency_cm-1": 134, "symmetry": "B (⊥ b)", "relative_intensity": 4, "raman_active": true, "kinetic_energy": "Fe 47%, O 43%"}, {"frequency_cm-1": 140, "symmetry": "B (⊥ b)", "relative_intensity": 0, "raman_active": true, "kinetic_energy": "Fe 45%, O 28%, Ca 21%"}, {"frequency_cm-1": 144, "symmetry": "A (∥ b)", "relative_intensity": 0, "raman_active": true, "kinetic_energy": "Fe 55%, O 21%"}, {"frequency_cm-1": 159, "symmetry": "B (⊥ b)", "relative_intensity": 9, "raman_active": true, "kinetic_energy": "Fe 53%, O 25%"}, {"frequency_cm-1": 166, "symmetry": "B (⊥ b)", "relative_intensity": 0, "raman_active": true, "kinetic_energy": "O 52%, Fe 24%, Si 16%"}, {"frequency_cm-1": 168, "symmetry": "A (∥ b)", "relative_intensity": 0, "raman_active": true, "kinetic_energy": "Fe 67%, O 18%"}, {"frequency_cm-1": 177, "symmetry": "B (⊥ b)", "relative_intensity": 0, "raman_active": true, "kinetic_energy": "Fe 49%, O 28%, Ca 17%"}, {"frequency_cm-1": 180, "symmetry": "A (∥ b)", "relative_intensity": 9, "raman_active": true, "kinetic_energy": "O 45%, Fe 42%"}, {"frequency_cm-1": 203, "symmetry": "A (∥ b)", "relative_intensity": 10, "raman_active": true, "kinetic_energy": "Ca 43%, Fe 28%, O 18%"}, {"frequency_cm-1": 216, "symmetry": "B (⊥ b)", "relative_intensity": 4, "raman_active": true, "kinetic_energy": "Fe 52%, O 32%"}, {"frequency_cm-1": 231, "symmetry": "B (⊥ b)", "relative_intensity": 0, "raman_active": true, "kinetic_energy": "Fe 70%, O 22%"}, {"frequency_cm-1": 254, "symmetry": "A (∥ b)", "relative_intensity": 0, "raman_active": true, "kinetic_energy": "O 57%, Si 24%"}, {"frequency_cm-1": 256, "symmetry": "B (⊥ b)", "relative_intensity": 1, "raman_active": true, "kinetic_energy": "O 73%, Ca 15%"}, {"frequency_cm-1": 266, "symmetry": "A (∥ b)", "relative_intensity": 0, "raman_active": true, "kinetic_energy": "O 62%, Si 17%"}, {"frequency_cm-1": 274, "symmetry": "B (⊥ b)", "relative_intensity": 16, "raman_active": true, "kinetic_energy": "O 64%, Fe 32%"}, {"frequency_cm-1": 281, "symmetry": "A (∥ b)", "relative_intensity": 12, "raman_active": true, "kinetic_energy": "O 58%, Fe 28%"}, {"frequency_cm-1": 283, "symmetry": "B (⊥ b)", "relative_intensity": 0, "raman_active": true, "kinetic_energy": "O 57%, Fe 28%"}, {"frequency_cm-1": 302, "symmetry": "A (∥ b)", "relative_intensity": 2, "raman_active": true, "kinetic_energy": "O 88%"}, {"frequency_cm-1": 304, "symmetry": "B (⊥ b)", "relative_intensity": 3, "raman_active": true, "kinetic_energy": "O 74%"}, {"frequency_cm-1": 318, "symmetry": "B (⊥ b)", "relative_intensity": 25, "raman_active": true, "kinetic_energy": "O 51%, Fe 19%, Ca 17%"}, {"frequency_cm-1": 319, "symmetry": "A (∥ b)", "relative_intensity": 2, "raman_active": true, "kinetic_energy": "O 86%"}, {"frequency_cm-1": 343, "symmetry": "A (∥ b)", "relative_intensity": 1, "raman_active": true, "kinetic_energy": "O 90%"}, {"frequency_cm-1": 350, "symmetry": "B (⊥ b)", "relative_intensity": 1, "raman_active": true, "kinetic_energy": "O 82%"}, {"frequency_cm-1": 363, "symmetry": "A (∥ b)", "relative_intensity": 0, "raman_active": true, "kinetic_energy": "O 94%"}, {"frequency_cm-1": 383, "symmetry": "A (∥ b)", "relative_intensity": 0, "raman_active": true, "kinetic_energy": "O 84%"}, {"frequency_cm-1": 385, "symmetry": "B (⊥ b)", "relative_intensity": 21, "raman_active": true, "kinetic_energy": "O 75%"}, {"frequency_cm-1": 404, "symmetry": "B (⊥ b)", "relative_intensity": 0, "raman_active": true, "kinetic_energy": "O 74%"}, {"frequency_cm-1": 426, "symmetry": "A (∥ b)", "relative_intensity": 0, "raman_active": true, "kinetic_energy": "O 55%, Si 40%"}, {"frequency_cm-1": 430, "symmetry": "B (⊥ b)", "relative_intensity": 0, "raman_active": true, "kinetic_energy": "O 62%, Si 32%"}, {"frequency_cm-1": 458, "symmetry": "A (∥ b)", "relative_intensity": 47, "raman_active": true, "kinetic_energy": "O 79%, Si 19%"}, {"frequency_cm-1": 458, "symmetry": "B (⊥ b)", "relative_intensity": 99, "raman_active": true, "kinetic_energy": "O 69%, Si 28%"}, {"frequency_cm-1": 483, "symmetry": "B (⊥ b)", "relative_intensity": 3, "raman_active": true, "kinetic_energy": "O 81%"}, {"frequency_cm-1": 485, "symmetry": "A (∥ b)", "relative_intensity": 4, "raman_active": true, "kinetic_energy": "O 92%"}, {"frequency_cm-1": 503, "symmetry": "A (∥ b)", "relative_intensity": 3, "raman_active": true, "kinetic_energy": "O 71%, Si 29%"}, {"frequency_cm-1": 504, "symmetry": "B (⊥ b)", "relative_intensity": 9, "raman_active": true, "kinetic_energy": "O 79%"}, {"frequency_cm-1": 508, "symmetry": "A (∥ b)", "relative_intensity": 5, "raman_active": true, "kinetic_energy": "O 86%"}, {"frequency_cm-1": 525, "symmetry": "A (∥ b)", "relative_intensity": 3, "raman_active": true, "kinetic_energy": "O 72%, Si 26%"}, {"frequency_cm-1": 542, "symmetry": "B (⊥ b)", "relative_intensity": 3, "raman_active": true, "kinetic_energy": "O 71%, Si 24%"}, {"frequency_cm-1": 619, "symmetry": "B (⊥ b)", "relative_intensity": 23, "raman_active": true, "kinetic_energy": "O 60%, Si 38%"}, {"frequency_cm-1": 652, "symmetry": "A (∥ b)", "relative_intensity": 0, "raman_active": true, "kinetic_energy": "O 67%, Si 31%"}, {"frequency_cm-1": 710, "symmetry": "A (∥ b)", "relative_intensity": 7, "raman_active": true, "kinetic_energy": "Si 82%, O 18%", "motion": "stretches Si–O"}, {"frequency_cm-1": 736, "symmetry": "B (⊥ b)", "relative_intensity": 0, "raman_active": true, "kinetic_energy": "Si 79%, O 20%", "motion": "stretches Si–O"}, {"frequency_cm-1": 860, "symmetry": "B (⊥ b)", "relative_intensity": 6, "raman_active": true, "kinetic_energy": "O 78%, Si 21%", "motion": "stretches Si–O"}, {"frequency_cm-1": 876, "symmetry": "A (∥ b)", "relative_intensity": 44, "raman_active": true, "kinetic_energy": "O 80%, Si 20%", "motion": "stretches Si–O"}, {"frequency_cm-1": 901, "symmetry": "B (⊥ b)", "relative_intensity": 100, "raman_active": true, "kinetic_energy": "O 79%, Si 21%", "motion": "stretches Si–O"}, {"frequency_cm-1": 905, "symmetry": "A (∥ b)", "relative_intensity": 3, "raman_active": true, "kinetic_energy": "O 79%, Si 21%", "motion": "stretches Si–O"}, {"frequency_cm-1": 928, "symmetry": "B (⊥ b)", "relative_intensity": 99, "raman_active": true, "kinetic_energy": "O 68%, Si 32%", "motion": "stretches Si–O"}, {"frequency_cm-1": 972, "symmetry": "B (⊥ b)", "relative_intensity": 48, "raman_active": true, "kinetic_energy": "O 56%, Si 43%", "motion": "stretches Si–O"}, {"frequency_cm-1": 981, "symmetry": "A (∥ b)", "relative_intensity": 12, "raman_active": true, "kinetic_energy": "O 66%, Si 34%", "motion": "stretches Si–O"}, {"frequency_cm-1": 992, "symmetry": "A (∥ b)", "relative_intensity": 3, "raman_active": true, "kinetic_energy": "O 63%, Si 37%", "motion": "stretches Si–O"}, {"frequency_cm-1": 996, "symmetry": "A (∥ b)", "relative_intensity": 28, "raman_active": true, "kinetic_energy": "O 82%, Si 18%", "motion": "stretches Si–O"}, {"frequency_cm-1": 998, "symmetry": "B (⊥ b)", "relative_intensity": 28, "raman_active": true, "kinetic_energy": "O 82%, Si 18%", "motion": "stretches Si–O"}, {"frequency_cm-1": 1013, "symmetry": "B (⊥ b)", "relative_intensity": 53, "raman_active": true, "kinetic_energy": "O 60%, Si 40%", "motion": "stretches Si–O"}, {"frequency_cm-1": 1040, "symmetry": "A (∥ b)", "relative_intensity": 61, "raman_active": true, "kinetic_energy": "O 60%, Si 40%", "motion": "stretches Si–O"}]}}, "structure": {"cell": {"a": 9.795, "b": 9.069, "c": 5.246, "beta": 106.13}, "sites": [["Ca", "2a", 0, 0.0016, 0], ["Fe", "2a", 0, 0.6129, 0], ["Fe", "2b", 0, 0.4415, 0.5], ["Fe", "2b", 0, 0.7994, 0.5], ["Si", "4c", 0.2042, 0.2898, 1.0015], ["Si", "4c", 0.2087, 0.1099, 0.51], ["O", "4c", 0.1185, 0.4378, 0.8825], ["O", "4c", 0.1195, 0.615, 0.4034], ["O", "4c", 0.1249, 0.7958, 0.9086], ["O", "4c", 0.138, 0.954, 0.4193], ["O", "4c", 0.1473, 0.221, 0.2477], ["O", "4c", 0.1507, 0.1669, 0.7597]], "relaxed_in": "r²SCAN+U (U = 2.5 eV on Fe)", "starting_structure": "a calculated one from the Materials Project"}, "ground_state": {"method": "r²SCAN+U", "program": "dft", "energy_above_hull_meV_per_atom": 7, "magnetic_order": "antiferromagnetic"}, "notes_on_the_results": {"notes": ["The second strongest line, at 928 cm⁻¹, is 99% as strong as the strongest, so a small error could make them change places. No line or strength counts as a value, since the structure is unstable.", "The Born charges, as means over directions and each element's atoms, are 2.45 for Ca, 2.31 for Fe, 3.31 for Si and −1.88 for O. A line's dipole needn't follow from the mean Born charges, since their principal values run from −2.88 to −1.25 for O.", "An imaginary frequency means that in r²SCAN+U the crystal would distort along that vibration. Moving the atoms along the vibration at 80i cm⁻¹ would lower the space group to P1."]}, "run_times": {"this_property": ["r²SCAN+U finite-difference Γ-point phonons with their ground state (40 atoms, 45 k-points, spin-polarised): 2.6 h on 16 vCPUs (Intel Xeon).", "r²SCAN+U single point with Berry-phase polarisation, 40 runs (40 atoms, 72 k-points, spin-polarised): 3.3 to 46 min each on 4 vCPUs, summing to 6.7 h.", "r²SCAN+U single point with Berry-phase polarisation, 16 runs (40 atoms, 72 k-points, spin-polarised): 76 s to 5.3 min each on 16 vCPUs, summing to 37 min.", "r²SCAN+U single point with Berry-phase polarisation, 5 runs (40 atoms, 72 k-points, spin-polarised): 7 to 8 s each on one H100 GPU, summing to 38 s.", "HSE06 single point (40 atoms, 12 k-points, spin-polarised): 22 min on 16 vCPUs (AMD EPYC).", "HSE06 DFPT permittivity and Born charges with their ground state (40 atoms, 12 k-points, further k-points of its own for the field's response, spin-polarised): 7.5 min on 32 vCPUs (AMD EPYC).", "Together these used 88 vCPU-hours and 38 s of an H100."]}}